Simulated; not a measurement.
{"material": "amorphous SiO₂/largely crystalline HfO₂ with an oxide layer of 50% P and 50% V, at 10.9×10¹⁴ cations/cm²", "family": "thinner and thicker dipole layers between amorphous silica and largely crystalline hafnia", "design": {"dopant": "P", "codopant": "V", "share": 50, "cations": 12}, "added_cations_1e14_per_cm2": {"P": 5.44, "V": 5.44}, "method": "Learned potentials made this structure. NEP89 quenched the two films, and PET-MAD relaxed them, and then, with every mass set to 25 u, melted the middle of the stack at 5000 K, held it at 3200 K for 4.5 ps, cooled it to 1400 K in 9 ps and then to 100 K, and relaxed it. r²SCAN at 500 eV (PAW, Γ point, dipole correction) then relaxed it for up to 12 steps, towards 0.12 eV/Å. Atoms tagged 0 stayed where the potentials put them, and those tagged 2 moved as one body. The undoped stacks' and crystalline oxides' values were calculated beforehand in the DFT code, with the same PAW files. A threshold shift is the vacuum step of a blank, which is the same stack with a layer of HfO₂, less this stack's. In trials with P alone, at eight cations a cell, no chain of bonds joined the silica to the hafnia in 3 of 16 cells. The shift of such a cell is that of two separate faces with the oxide between them, and not of a bonded gate stack. The blank's layer has as many cations as this one. What HSE06 adds to the blank is taken from a blank with eight. No cell was tested for whether bonds still join the silica to the hafnia.", "check_against_measurements": "At this dose the method failed its check. With La, Al and Y, mean shifts from the blank were 0.37 V off, where predicting no shift gives 0.29, though the three came out in the measured order. From the stack with no layer, which wasn't the check's zero, they were 0.20 V off. The measured values were interpolated or scaled from other doses, and the other elements and quantities are unchecked at this one. No measured shift was compared for P. No measured shift was compared for V.", "limits": "There is no silicon channel, gate metal or fixed charge, and the layer was put at the interface by hand. The potentials have no explicit long-range electrostatics. PET-MAD's energies favour large dipoles more than r²SCAN's do, so it probably exaggerates differences between layers. The slab's free faces can set its gap. The melt's height is fixed by an assumed volume for each oxide, which the added thickness mostly repeats.", "note": "This is one small glass. Its step scatters from glass to glass by 0.6 to 1.2 V, depending on the layer, so only the mean of many is a prediction. A state's shares are as the DFT code divides it among the atoms, and another division would give other shares.", "zero_of_the_shifts": "The blank only adds HfO₂ to HfO₂, which should shift nothing, yet its vacuum step lies 0.41 ± 0.05 V from that of the stack with no layer, for an unknown cause. So the zero of these shifts is unsure by about that much, and those from the blank were mostly more negative than the measured ones.", "r2SCAN": {"vacuum_step_hafnia_less_silica_eV": -0.949, "slab_gap_eV": 2.686, "highest_filled_state_shares": {"O": 0.96, "Si": 0.0, "Hf": 0.03, "P": 0.0, "V": 0.01}, "lowest_empty_state_shares": {"O": 0.27, "Si": 0.0, "Hf": 0.03, "P": 0.0, "V": 0.69}, "threshold_shift_V": -0.806, "largest_force_left_eV_per_angstrom": 0.057, "dopants": {"P": {"effective_coordination_number": 3.94, "oxygen_bond_angstrom": 1.537, "share_of_its_oxygens_on_Si": 0.17, "share_of_its_oxygens_on_Hf": 0.65}, "V": {"effective_coordination_number": 3.47, "oxygen_bond_angstrom": 1.702, "share_of_its_oxygens_on_Si": 0.09, "share_of_its_oxygens_on_Hf": 0.61}}, "Si_O_Si_bridges": 45, "oxygens_on_one_Si": 7, "O_O_bonds": 0}, "structure_from_the_learned_potentials": {"cell_angstrom": [10.5, 10.5, 32.0], "elements": "O Si O Si O O O O O O Si O Si O O O O Si O Si O O O Si O O Si O O O O Si Si Si O O Si O Si O O O O O O O Si Si Si O Si O Si Si O Si O O O O Si O Si Si O O O O O O Si O O Hf O O Hf Hf Hf Hf O Hf O O Hf O Hf Hf Hf Hf O Hf O O O Hf O O Hf Hf O O O O O O O O O O O Hf Hf O O O O O Hf O Hf Hf O Hf Hf O O O Hf O O O O O O O Hf O O O O O O O P O V O O O O O P O O O P O V O O O P O O O V V O O O P O P O O O V O O O V O O O O", "tags": "011100111010010010100100011001100000111000110001110100000111101111111011211212222112122221111221122112222122121211212221211211122221121111121211111111111111111111111111111111111111111111", "positions_angstrom": [[3.092, 1.121, 7.592], [1.357, 10.139, 12.622], [5.11, 6.161, 9.994], [6.092, 9.593, 10.824], [2.183, 6.984, 5.801], [3.866, 6.94, 7.841], [1.964, 2.37, 9.421], [0.302, 6.673, 10.583], [2.745, 5.079, 10.023], [9.058, 6.115, 8.51], [3.124, 9.605, 10.53], [5.565, 9.463, 7.434], [1.804, 0.98, 8.557], [0.667, 8.786, 12.034], [3.583, 2.873, 5.778], [0.832, 9.074, 6.439], [8.346, 4.328, 10.382], [8.568, 6.41, 7.0], [2.025, 10.19, 9.486], [7.041, 9.083, 7.995], [3.903, 4.361, 8.075], [1.479, 10.0, 14.225], [1.005, 6.893, 8.112], [4.42, 4.039, 6.561], [9.868, 6.897, 6.11], [5.732, 8.244, 11.662], [7.269, 1.804, 12.039], [9.535, 0.22, 5.431], [8.294, 2.97, 8.06], [2.311, 4.63, 17.224], [4.645, 9.978, 10.154], [8.001, 0.454, 5.964], [0.483, 0.132, 6.166], [3.167, 1.306, 5.987], [6.786, 10.088, 5.226], [8.024, 4.979, 6.377], [1.414, 7.45, 11.469], [4.519, 6.172, 12.678], [3.293, 6.658, 13.633], [7.524, 7.674, 7.241], [7.779, 2.079, 5.785], [0.487, 0.898, 7.613], [7.055, 9.079, 9.6], [0.45, 4.484, 9.064], [7.997, 10.326, 7.493], [5.934, 3.531, 6.767], [3.774, 6.914, 6.197], [8.392, 2.796, 9.635], [1.61, 3.842, 10.01], [2.845, 10.26, 11.987], [7.532, 3.424, 6.709], [4.111, 3.356, 18.381], [3.947, 5.738, 8.948], [5.308, 9.598, 5.837], [4.627, 8.132, 5.485], [0.841, 7.464, 6.588], [4.285, 0.281, 5.419], [9.791, 2.057, 9.99], [6.757, 0.191, 11.789], [0.559, 0.932, 12.171], [10.312, 2.193, 11.541], [4.343, 5.45, 5.733], [0.059, 6.045, 9.108], [5.47, 6.677, 11.493], [7.178, 2.037, 10.343], [1.948, 6.554, 12.707], [0.873, 3.464, 11.462], [2.746, 8.001, 10.639], [8.886, 2.17, 12.334], [1.712, 0.873, 5.354], [2.452, 8.985, 15.022], [6.764, 1.715, 13.654], [3.72, 3.076, 24.767], [9.172, 6.716, 22.64], [3.216, 5.839, 15.017], [8.92, 8.323, 26.722], [2.302, 8.06, 19.246], [10.217, 3.072, 26.35], [2.306, 8.324, 25.249], [4.969, 3.072, 26.352], [6.441, 10.072, 24.96], [5.474, 10.0, 19.907], [7.173, 10.325, 15.643], [8.969, 6.571, 24.764], [8.508, 10.121, 22.42], [8.92, 1.325, 26.722], [10.217, 6.571, 26.35], [10.218, 10.071, 26.351], [7.554, 1.322, 25.246], [10.266, 7.352, 16.614], [2.302, 8.393, 23.155], [3.413, 2.834, 22.638], [5.507, 7.929, 20.474], [8.969, 10.071, 24.765], [3.671, 8.325, 26.725], [7.686, 4.847, 19.898], [10.061, 8.675, 22.558], [3.671, 4.829, 26.726], [2.305, 4.825, 25.25], [3.385, 6.702, 22.56], [1.61, 7.765, 15.71], [0.861, 4.822, 26.772], [3.671, 1.325, 26.724], [8.921, 4.824, 26.723], [1.192, 6.574, 24.961], [0.274, 3.157, 17.424], [8.971, 3.072, 24.764], [6.114, 8.321, 26.77], [7.79, 1.379, 23.189], [6.442, 3.072, 24.961], [8.921, 10.47, 20.483], [4.968, 10.071, 26.351], [1.984, 3.064, 18.607], [7.642, 8.183, 23.093], [6.113, 1.322, 26.773], [8.498, 2.804, 20.708], [1.192, 3.072, 24.963], [1.192, 10.074, 24.962], [7.555, 4.822, 25.246], [3.649, 2.768, 20.622], [2.304, 1.324, 25.25], [1.183, 9.904, 22.267], [0.573, 6.123, 21.89], [7.554, 8.323, 25.247], [4.784, 10.359, 22.878], [2.81, 4.795, 23.088], [10.224, 0.908, 22.544], [3.72, 10.074, 24.766], [4.968, 6.572, 26.35], [6.441, 6.572, 24.959], [3.72, 6.575, 24.766], [8.437, 4.765, 22.997], [3.909, 10.14, 21.182], [0.863, 8.323, 26.774], [0.437, 3.64, 21.98], [1.34, 9.245, 20.476], [9.172, 2.807, 22.663], [6.474, 10.124, 21.68], [0.596, 1.89, 19.662], [0.863, 1.322, 26.774], [9.752, 5.388, 16.566], [6.113, 4.821, 26.772], [4.982, 8.222, 22.994], [2.413, 1.158, 23.083], [7.749, 4.669, 11.774], [3.261, 9.925, 16.108], [9.306, 3.784, 16.93], [3.002, 6.946, 20.674], [7.57, 8.273, 14.147], [6.906, 9.059, 18.725], [3.743, 9.607, 18.549], [5.042, 1.829, 22.85], [2.727, 10.294, 17.545], [3.723, 6.921, 17.662], [8.596, 2.766, 15.635], [1.213, 6.861, 17.976], [7.515, 7.798, 18.141], [3.502, 8.244, 14.035], [6.143, 7.37, 21.895], [1.444, 9.53, 17.774], [9.044, 7.795, 18.202], [7.147, 7.948, 16.559], [4.854, 2.874, 19.603], [9.295, 9.042, 15.849], [5.319, 5.918, 22.142], [5.908, 3.875, 20.102], [7.194, 1.687, 15.317], [8.292, 6.488, 13.87], [8.787, 1.431, 18.257], [7.008, 6.453, 18.622], [7.767, 6.594, 21.188], [0.496, 4.84, 21.008], [7.434, 5.663, 14.893], [7.819, 8.961, 15.502], [8.89, 5.079, 12.7], [8.147, 4.037, 18.146], [6.766, 3.6, 12.194], [2.613, 6.182, 16.727], [6.995, 6.063, 11.77], [9.69, 5.057, 20.221], [5.982, 2.251, 16.127], [9.388, 1.477, 19.731], [5.499, 1.483, 19.449], [1.617, 4.584, 20.011], [2.66, 1.281, 17.719], [9.738, 6.839, 14.589]]}, "structure_after_r2SCAN": {"cell_angstrom": [10.5, 10.5, 32.0], "elements": "O Si O Si O O O O O O Si O Si O O O O Si O Si O O O Si O O Si O O O O Si Si Si O O Si O Si O O O O O O O Si Si Si O Si O Si Si O Si O O O O Si O Si Si O O O O O O Si O O Hf O O Hf Hf Hf Hf O Hf O O Hf O Hf Hf Hf Hf O Hf O O O Hf O O Hf Hf O O O O O O O O O O O Hf Hf O O O O O Hf O Hf Hf O Hf Hf O O O Hf O O O O O O O Hf O O O O O O O P O V O O O O O P O O O P O V O O O P O O O V V O O O P O P O O O V O O O V O O O O", "tags": "011100111010010010100100011001100000111000110001110100000111101111111011211212222112122221111221122112222122121211212221211211122221121111121211111111111111111111111111111111111111111111", "positions_angstrom": [[3.092, 1.121, 7.592], [1.353, 10.071, 12.654], [5.127, 6.125, 9.974], [6.069, 9.511, 10.819], [2.183, 6.984, 5.801], [3.866, 6.94, 7.841], [1.968, 2.36, 9.423], [0.278, 6.637, 10.585], [2.736, 5.064, 10.017], [9.058, 6.115, 8.51], [3.094, 9.557, 10.524], [5.565, 9.463, 7.434], [1.804, 0.98, 8.557], [0.66, 8.724, 12.055], [3.583, 2.873, 5.778], [0.832, 9.074, 6.439], [8.327, 4.238, 10.363], [8.568, 6.41, 7.0], [2.019, 10.18, 9.477], [7.041, 9.083, 7.995], [3.903, 4.361, 8.075], [1.502, 9.873, 14.25], [1.005, 6.893, 8.112], [4.42, 4.039, 6.561], [9.868, 6.897, 6.11], [5.751, 8.157, 11.662], [7.243, 1.718, 12.01], [9.535, 0.22, 5.431], [8.294, 2.97, 8.06], [2.291, 4.36, 17.165], [4.623, 9.889, 10.153], [8.001, 0.454, 5.964], [0.483, 0.132, 6.166], [3.167, 1.306, 5.987], [6.786, 10.088, 5.226], [8.024, 4.979, 6.377], [1.401, 7.393, 11.474], [4.516, 6.059, 12.644], [3.284, 6.518, 13.608], [7.524, 7.674, 7.241], [7.779, 2.079, 5.785], [0.487, 0.898, 7.613], [7.048, 9.038, 9.595], [0.446, 4.468, 9.06], [7.997, 10.326, 7.493], [5.934, 3.531, 6.767], [3.774, 6.914, 6.197], [8.393, 2.71, 9.62], [1.597, 3.825, 10.018], [2.827, 10.197, 11.986], [7.532, 3.424, 6.709], [4.023, 3.026, 18.398], [3.947, 5.738, 8.948], [5.308, 9.598, 5.837], [4.627, 8.132, 5.485], [0.841, 7.464, 6.588], [4.285, 0.281, 5.419], [9.796, 1.98, 9.986], [6.723, 0.115, 11.778], [0.555, 0.879, 12.223], [10.304, 2.12, 11.547], [4.343, 5.45, 5.733], [0.058, 6.031, 9.1], [5.48, 6.596, 11.488], [7.183, 1.925, 10.303], [1.938, 6.454, 12.678], [0.846, 3.408, 11.455], [2.711, 7.954, 10.622], [8.861, 2.078, 12.314], [1.712, 0.873, 5.354], [2.447, 8.805, 15.02], [6.71, 1.628, 13.623], [3.643, 2.644, 24.778], [9.077, 6.3, 22.647], [3.217, 5.657, 14.968], [8.844, 7.891, 26.732], [2.298, 7.734, 19.286], [10.141, 2.64, 26.36], [2.229, 7.892, 25.259], [4.893, 2.64, 26.362], [6.364, 9.64, 24.97], [5.436, 9.667, 19.927], [7.214, 10.128, 15.524], [8.893, 6.139, 24.774], [8.438, 9.714, 22.403], [8.843, 0.893, 26.732], [10.14, 6.139, 26.36], [10.142, 9.639, 26.361], [7.478, 0.89, 25.256], [10.305, 7.151, 16.619], [2.238, 7.973, 23.164], [3.354, 2.402, 22.672], [5.425, 7.556, 20.435], [8.893, 9.639, 24.775], [3.595, 7.893, 26.735], [7.648, 4.52, 19.818], [9.975, 8.262, 22.547], [3.594, 4.397, 26.736], [2.228, 4.393, 25.26], [3.314, 6.269, 22.569], [1.624, 7.567, 15.69], [0.785, 4.39, 26.782], [3.594, 0.893, 26.735], [8.844, 4.392, 26.733], [1.116, 6.142, 24.971], [0.242, 2.84, 17.328], [8.894, 2.64, 24.774], [6.037, 7.889, 26.78], [7.718, 0.963, 23.188], [6.366, 2.64, 24.971], [8.826, 10.129, 20.472], [4.892, 9.639, 26.361], [1.897, 2.777, 18.552], [7.552, 7.748, 23.089], [6.036, 0.89, 26.783], [8.418, 2.451, 20.681], [1.115, 2.64, 24.973], [1.115, 9.642, 24.972], [7.479, 4.39, 25.257], [3.677, 2.464, 20.687], [2.228, 0.892, 25.26], [1.099, 9.488, 22.305], [0.483, 5.704, 21.915], [7.478, 7.891, 25.257], [4.706, 9.913, 22.909], [2.733, 4.366, 23.092], [10.149, 0.507, 22.535], [3.643, 9.641, 24.776], [4.892, 6.139, 26.36], [6.364, 6.14, 24.97], [3.644, 6.143, 24.776], [8.352, 4.353, 23.008], [3.867, 9.737, 21.189], [0.786, 7.89, 26.784], [0.34, 3.225, 21.958], [1.285, 8.885, 20.493], [9.067, 2.401, 22.653], [6.408, 9.71, 21.703], [0.495, 1.602, 19.6], [0.786, 0.89, 26.784], [9.814, 5.165, 16.532], [6.036, 4.389, 26.782], [4.901, 7.784, 22.986], [2.337, 0.726, 23.089], [7.716, 4.553, 11.749], [3.247, 9.684, 16.153], [9.319, 3.564, 16.83], [2.918, 6.569, 20.693], [7.616, 8.043, 14.13], [6.869, 8.759, 18.737], [3.694, 9.299, 18.58], [4.965, 1.369, 22.914], [2.676, 9.989, 17.586], [3.733, 6.625, 17.647], [8.596, 2.557, 15.533], [1.224, 6.579, 17.966], [7.515, 7.542, 18.107], [3.501, 8.099, 14.015], [6.048, 6.969, 21.853], [1.395, 9.218, 17.782], [9.042, 7.566, 18.18], [7.155, 7.771, 16.533], [4.801, 2.544, 19.599], [9.322, 8.843, 15.849], [5.228, 5.509, 22.07], [5.889, 3.547, 20.01], [7.186, 1.496, 15.264], [8.348, 6.286, 13.908], [8.693, 1.095, 18.223], [7.031, 6.173, 18.54], [7.679, 6.186, 21.17], [0.417, 4.44, 21.014], [7.532, 5.469, 14.977], [7.856, 8.758, 15.476], [8.855, 4.904, 12.698], [8.172, 3.739, 18.062], [6.717, 3.485, 12.138], [2.618, 5.919, 16.696], [6.981, 5.941, 11.75], [9.632, 4.689, 20.201], [6.001, 2.016, 16.142], [9.302, 1.134, 19.695], [5.426, 1.145, 19.443], [1.548, 4.214, 20.017], [2.588, 0.97, 17.777], [9.809, 6.65, 14.582]]}, "run_times": ["melt and quench of 2 cells with the learned potential PET-MAD, 64 runs (186 atoms): 2,482 to 6,458 s each on 4 vCPUs (AMD EPYC, Intel Xeon).", "r²SCAN relaxation, 127 runs (186 atoms): 178 to 1,046 s each on 16 vCPUs (AMD EPYC, Intel Xeon).", "HSE06 single point, 4 runs (186 atoms): 775 to 1,343 s each on 16 vCPUs (AMD EPYC, Intel Xeon)."]}